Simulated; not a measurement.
{"formula": "C14H12N2O4S", "space_group": "P2_1", "property": "relaxed structure and formation energy", "method": {"name": "r²SCAN+rVV10", "program": "dft", "known_error": "On molecular and organic crystals with hydrogen in our tests, none with a Hubbard U, it put 14 formation energies 0.1 eV per atom below their measured enthalpies, and made volumes 5% too small, on average. Its competing phases and elements may have used any of our builds. Put on one zero, their energies agreed within 0.13 meV per atom in nine of ten, but about one magnetic run in fifty ended in another state."}, "notes": ["The hull is built from a list of measured and predicted phases of these elements, in the same method. Most of those were relaxed by a learned potential and then loosely by DFT, which in a few left the potential's cell as it was.", "The formation energy leaves out zero-point energy, which matters with so much hydrogen.", "The cohesive energy is relative to free atoms, and not to free molecules.", "An organic compound can lie far above the hull and still keep, since its bonds change only over high barriers.", "The groups are judged by their atoms' distances, and leave out bonds to metals.", "A label such as C1 counts that element's sites, in the structure's order.", "The formation energy is relative to graphite, H₂ molecules, O₂ molecules, N₂ molecules and orthorhombic S₈.", "Our list of phases has no other structure of this formula, so none was compared.", "In a crystal of molecules, the gap in r²SCAN+rVV10 was typically 35 to 45% narrower than by G₀W₀ in our tests."], "values": {"formation_energy_eV_per_atom": -0.094, "energy_above_hull_meV_per_atom": 372, "cohesive_energy_eV_per_atom": 4.94, "band_gap_eV": 2.38, "gap_is_direct": false, "least_direct_gap_eV": 2.39, "density_g_per_cm3": 1.55, "volume_Å3_per_atom": 9.86, "magnetic_order": "none", "covalent_groups_of_non_metals_per_formula_unit": {"C14H12N2O4S": 1}, "dimensions_of_bonding": 0, "is_polar": true, "nearest_neighbours_Å": {"C–H": 1.08, "O–N": 1.22, "C–C": 1.38, "O–S": 1.44, "C–N": 1.46}, "neighbours": {"C1": "2 H at 1.08 Å (117° apart), 1 N at 1.47 Å and 1 C at 1.48 Å (N–C–C 61°)", "C2, C5, C7, C9, C10, C11, C12, C13 and C14": "1 H at 1.08 to 1.09 Å and 2 C at 1.38 to 1.40 Å (C–C–C 118 to 120°)", "C3": "2 C at 1.38 and 1.39 Å and 1 N at 1.46 Å", "C4": "1 H at 1.09 Å, 2 C at 1.48 Å and 1 N at 1.49 Å", "C6": "3 C (1 at 1.39, 1 at 1.40 and 1 at 1.48 Å)", "C8": "2 C at 1.39 Å (122° apart) and 1 S at 1.77 Å", "H1, H2, H3, H4, H5, H6, H7, H8, H9, H10, H11 and H12": "1 C at 1.08 to 1.09 Å", "O1 and O2": "1 N at 1.22 to 1.23 Å", "O3 and O4": "1 S at 1.44 Å", "N1": "2 O at 1.22 and 1.23 Å (124° apart) and 1 C at 1.46 Å", "N2": "2 C at 1.47 and 1.49 Å (60° apart) and 1 S at 1.66 Å", "S": "2 O at 1.44 Å (118° apart), 1 N at 1.66 Å and 1 C at 1.77 Å"}, "lowest_mixture_of_other_formulas": [{"formula": "C", "share_of_atoms": 0.404}, {"formula": "(NH4)2CO3·H2O", "space_group": "Pnma", "share_of_atoms": 0.343, "formation_energy_eV_per_atom": -0.855, "structure_is_from": "OQMD"}, {"formula": "H2O", "space_group": "R-3", "share_of_atoms": 0.121, "formation_energy_eV_per_atom": -1.067, "structure_is_from": "the Materials Project"}, {"formula": "(NH4)2S5", "space_group": "P2_1/c", "share_of_atoms": 0.076, "formation_energy_eV_per_atom": -0.3, "structure_is_from": "the Materials Project"}, {"formula": "(NH4)2S", "space_group": "Fm-3m", "share_of_atoms": 0.056, "formation_energy_eV_per_atom": -0.377, "structure_is_from": "OQMD"}], "energy_above_that_mixture_meV_per_atom": 372}, "structure": {"cell": {"a": 6.658, "b": 7.257, "c": 13.542, "beta": 96.06}, "sites": [["C", "2a", 0.0291, 0, 0.0175], ["C", "2a", 0.1718, 0.1995, 0.6422], ["C", "2a", 0.1979, 0.3865, 0.661], ["C", "2a", 0.203, 0.9227, 0.082], ["C", "2a", 0.2041, 0.0778, 0.7212], ["C", "2a", 0.2486, 0.9713, 0.1881], ["C", "2a", 0.2479, 0.4577, 0.7551], ["C", "2a", 0.2646, 0.1478, 0.8156], ["C", "2a", 0.2667, 0.829, 0.2576], ["C", "2a", 0.2724, 0.1537, 0.2199], ["C", "2a", 0.2849, 0.336, 0.8338], ["C", "2a", 0.3069, 0.868, 0.3583], ["C", "2a", 0.3144, 0.1925, 0.3204], ["C", "2a", 0.3314, 0.0499, 0.3897], ["H", "2a", 0.0433, 0.4132, 0.0409], ["H", "2a", 0.0655, 0.6015, 0.9513], ["H", "2a", 0.124, 0.1514, 0.568], ["H", "2a", 0.1846, 0.9311, 0.7093], ["H", "2a", 0.2486, 0.7848, 0.0625], ["H", "2a", 0.2499, 0.6871, 0.2325], ["H", "2a", 0.2645, 0.2636, 0.1655], ["H", "2a", 0.2648, 0.6042, 0.7665], ["H", "2a", 0.3176, 0.7568, 0.4121], ["H", "2a", 0.3341, 0.3339, 0.3452], ["H", "2a", 0.3327, 0.3871, 0.9078], ["H", "2a", 0.3656, 0.081, 0.468], ["O", "2a", 0.1692, 0.4484, 0.4932], ["O", "2a", 0.1718, 0.68, 0.594], ["O", "2a", 0.2703, 0.8094, 0.8801], ["O", "2a", 0.4415, 0.5126, 0.0635], ["N", "2a", 0.1769, 0.5145, 0.5769], ["N", "2a", 0.2341, 0.0683, 0.007], ["S", "2a", 0.3442, 0.9897, 0.9108]], "relaxed_in": "r²SCAN+rVV10", "before_relaxation": {"source": "a measured one from the Crystallography Open Database", "space_group": "P2_1", "cell": {"a": 6.814, "b": 7.477, "c": 13.463, "beta": 95.49}, "sites": [["C", "2a", 0.0305, 0, 0.0181], ["C", "2a", 0.1709, 0.2112, 0.6433], ["C", "2a", 0.1999, 0.391, 0.6652], ["C", "2a", 0.2007, 0.9231, 0.082], ["C", "2a", 0.2037, 0.0882, 0.7206], ["C", "2a", 0.2461, 0.9706, 0.1892], ["C", "2a", 0.2548, 0.4556, 0.7604], ["C", "2a", 0.2665, 0.1503, 0.8162], ["C", "2a", 0.2661, 0.8325, 0.2584], ["C", "2a", 0.2686, 0.1471, 0.2208], ["C", "2a", 0.2909, 0.3319, 0.837], ["C", "2a", 0.3064, 0.8709, 0.3597], ["C", "2a", 0.3097, 0.1844, 0.3225], ["C", "2a", 0.3285, 0.0457, 0.3907], ["H", "2a", 0.0334, 0.4239, 0.0359], ["H", "2a", 0.0603, 0.5801, 0.9497], ["H", "2a", 0.1298, 0.173, 0.5773], ["H", "2a", 0.1836, 0.964, 0.7086], ["H", "2a", 0.243, 0.8116, 0.0643], ["H", "2a", 0.2524, 0.7118, 0.2367], ["H", "2a", 0.2562, 0.2418, 0.1736], ["H", "2a", 0.2674, 0.5803, 0.7728], ["H", "2a", 0.3186, 0.7766, 0.4071], ["H", "2a", 0.3246, 0.3047, 0.3446], ["H", "2a", 0.3317, 0.3708, 0.903], ["H", "2a", 0.3568, 0.0715, 0.4597], ["O", "2a", 0.1568, 0.4614, 0.4972], ["O", "2a", 0.1752, 0.6805, 0.6022], ["O", "2a", 0.2649, 0.8195, 0.8766], ["O", "2a", 0.451, 0.5098, 0.0648], ["N", "2a", 0.1747, 0.5207, 0.5824], ["N", "2a", 0.2326, 0.0668, 0.0069], ["S", "2a", 0.3402, 0.9919, 0.9094]]}}, "measured": ["Measured at 122 K: a = 6.814 Å, b = 7.477 Å, c = 13.463 Å and β = 95.49° (Journal of Organic Chemistry, 2008; COD 4023376). The relaxed volume is 4.7% smaller. In the measured cell, the relaxed fractional coordinates put every atom but H within 0.14 Å of its measured place, and every H within 0.25 Å. A measured place of H is often rough, above all where it was found with X-rays, which hardly see H and put it too near the atom that it is bonded to."], "notes_on_the_results": {"notes": ["DFT reaches this structure both by itself and after a learned potential has taken the relaxation's first steps. No distortion of lower symmetry was looked for, except any that an order of spins or orbitals brings, so the crystal may be unstable against one.", "The strongest bonds, judged by their lengths, form separate C₁₄H₁₂O₄N₂S groups, and the shortest contact between those is H–O at 2.14 Å. Between atoms other than H it is C–O at 3.06 Å.", "No moments survive from a start with parallel spins.", "The band gap is indirect, from Γ to the zone-boundary point k = (0, 0, 0.5). At their nearest, the two edges' k-points lie 0.23 Å⁻¹ apart. The least direct gap lies at Γ. Here k is in the reciprocal axes of the conventional cell."]}, "run_times": {"relaxation_and_ground_state": ["The learned potential PET-MAD, first guess at the structure, which DFT may not use (66 atoms): 29 s on 4 vCPUs (Intel Xeon).", "r²SCAN+rVV10 single point, 2 runs (66 atoms, 18 k-points, spin-polarised): 16 to 44 s each on 16 vCPUs.", "r²SCAN+rVV10 relaxation, 4 runs (66 atoms): from 13 s (18 k-points, 2 steps) to 64 s (18 k-points, 16 steps) on 16 vCPUs, summing to 2.3 min.", "r²SCAN+rVV10 single point with band energies, 2 runs (66 atoms, 18 k-points): 19 s (bands at 23 k-points) and 69 s (bands at 69 k-points) on 16 vCPUs.", "Together these used 78 vCPU-minutes."]}}